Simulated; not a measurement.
{"formula": "MoSe2", "space_group": "P6_3/mmc", "property": "a dopant's or impurity's charge states, levels and formation energy", "of": {"defect": "interstitial Au"}, "series": ["Guests between the atoms in MoSe2 (P6_3/mmc)", "Au between the atoms in different crystals"], "results": {"r²SCAN+rVV10": {"method": {"name": "r²SCAN+rVV10 supercell at one k-point, searched from several starting structures in PBEsol, corrected for its size, and set against HSE06's band edges, with the energies of the states that are stable or nearly so from a larger supercell of 114 atoms at four k-points", "program": "VASP 6.6.1 for the supercells and the alignment of the band edges, and our DFT code for the host's permittivities, gap in HSE06 and competing phases, with our own scripts for the search, the relaxations and the size correction", "known_error": "As it's run here, against 10 measured levels of interstitials (all in Si or Ge), this method was 0.08 eV off on average, or 7% of the gap (18% at worst), where guessing mid-gap is 27% off. Any that it didn't find in the gap (2) count as at its edge. That passed our mark. As it's run here, against 33 measured levels of 4d and 5d metals on a site (21 in Si or Ge), this method was 0.18 eV off on average, or 14% of the gap (35% at worst), and mostly too high, where guessing mid-gap is 26% off. Any that it didn't find in the gap (5) count as at its edge. That passed our mark. The tests of the method as it's run here weren't blind: the calculation, and our rules for which values count, were refined after results on those cases had been seen, though nothing was fitted to them. Formation energies were checked only for 8 interstitial 3d metals in Si, and were 0.43 eV (16%) from measured ones on average, and mostly too low.", "formation_energies": "They are VASP's, all lowered by 0.02 eV, which is our DFT code's difference from it on single points at a charge of +1, each with its own elements. That is because VASP's PAW files here are lighter."}, "values": {"host_band_gap_in_HSE06_eV": 1.39, "stable_charges": [1, 0], "further_charges_may_be_stable": true, "transition_levels": [{"charges": "+1/0", "above_valence_band_eV": 1.02, "below_conduction_band_eV": 0.37}], "formation_energy_with_fermi_level_at_valence_band_top_eV": {"+1": 1.89, "0": 2.91}, "formation_energy_with_fermi_level_in_mid_gap_eV": 2.58, "growth_for_these_energies": {"favours_the_defect": "most", "chemical_potentials_from_elements_at_0_K_eV": {"Au": 0.0}, "in_equilibrium_with": ["elemental Au"]}, "unpaired_electrons": {"+1": 0, "0": 1}, "capture_of_a_carrier": {"check_of_the_relaxation_energy": {"method": "r²SCAN+rVV10 in VASP, on its own structures, corrected for each cell's size", "in_the_first_supercell_at_one_k_point_eV": 0.22, "in_114_atoms_with_four_k_points_eV": 0.22}, "charge_before": 0, "captures": "hole", "zero_phonon_line_eV": 1.03, "relaxation_energy_eV": 0.22, "mean_phonon_energy_meV": null, "huang_rhys_factor": null, "classical_barrier_to_nonradiative_capture_eV": null, "emission_peak_if_radiative_eV": 0.81, "emission_width_at_300_K_eV": null}}, "bader_charges": {"method": "Bader's partition of r²SCAN+rVV10's density in our DFT code, on VASP's structures and spins, in units of e. They are usually much smaller than formal charges.", "by_the_cell's_charge": {"+1": {"guest": 0.04, "nearest_neighbours": [{"element": "Se", "count": 4, "mean_charge": -0.48, "in_the_perfect_crystal": -0.53}]}, "0": {"guest": 0.08, "nearest_neighbours": [{"element": "Se", "count": 6, "mean_charge": -0.51, "in_the_perfect_crystal": -0.53}]}, "−1": {"guest": -0.04, "nearest_neighbours": [{"element": "Se", "count": 6, "mean_charge": -0.51, "in_the_perfect_crystal": -0.53}]}}}, "second_code": {"method": "Our DFT code repeated the stable states in r²SCAN+rVV10 as single points on VASP's structures and spins, with its own PAW files and its own energies of the elements. It then searched each for a lower electronic state, with the spin free and the atoms held. The structures, the band edges, any change in a larger supercell and any hydrogen-like estimate are taken from the first calculation, so those aren't checked.", "levels_above_valence_band": {"(+1/0)": {"VASP_eV": 1.02, "dft_eV": 1.04, "difference_as_percent_of_the_gap": 0.8}}, "formation_energy_from_the_elements_in_mid_gap": {"VASP_eV": 2.6, "dft_eV": 2.58, "difference_as_percent": -0.7}, "search_by_charge": {"+1": "It found no state more than 0.05 eV lower.", "0": "It found no state more than 0.05 eV lower.", "−1": "It found no state more than 0.05 eV lower."}}, "g0w0": {"method": "Our DFT code ran G₀W₀ from r²SCAN, without spin–orbit coupling, on the host's own cell, with a k-mesh of 5×5×2, and on the defect's closed shells, with the supercell's 54 sites and one k-point. A closed shell's quasiparticle gives the level with the atoms held, and our own code corrects that for the cell's size, taking its charge as a point. It also adds the change that treating the layers as dielectric slabs makes to r²SCAN+rVV10's level in that cell. VASP's energy of the relaxation that follows is added where an electron leaves, and subtracted where one arrives. A level that takes several electrons at once is the mean of its steps. These levels weren't converged in the cell's size or checked against measurements, and a d or f level can depend strongly on the functional from which G₀W₀ starts.", "host's_gap_eV": 1.3, "levels": {"(+1/0)": {"r²SCAN+rVV10's_level_as_percent_of_HSE06's_gap": 74, "G₀W₀'s_level_above_its_valence_band_eV": 1.0, "as_percent_of_its_gap": 77, "steps": [{"from_charge": 1, "to_charge": 0, "G₀W₀'s_level_with_the_atoms_held_eV": 1.3, "r²SCAN+rVV10's_relaxation_energy_eV": 0.28, "change_in_a_larger_supercell_eV": -0.02}]}}}}, "HSE06": {"method": {"name": "HSE06 supercell at one k-point, with the atoms relaxed from where r²SCAN+rVV10 left them after a search in PBEsol, and corrected for its size, with r²SCAN+rVV10's changes of energy in a larger supercell of 114 atoms at four k-points", "program": "Our DFT code, after the semilocal runs in VASP 6.6.1, with our own scripts for the search, the relaxations and the size correction", "known_error": "As it's run here, against 9 measured levels of interstitials (all in Si or Ge), this method was 0.13 eV off on average, or 12% of the gap (28% at worst), where guessing mid-gap is 26% off. Any that it didn't find in the gap (2) count as at its edge. That missed our pass mark, since it lacked over a fifth of the levels. It gave no value for 1 more. As it's run here, against 33 measured levels of 4d and 5d metals on a site (21 in Si or Ge), this method was 0.12 eV off on average, or 10% of the gap (32% at worst), and mostly too high, where guessing mid-gap is 26% off. Any that it didn't find in the gap (6) count as at its edge. That passed our mark. The tests of the method as it's run here weren't blind: the calculation, and our rules for which values count, were refined after results on those cases had been seen, though nothing was fitted to them."}, "values": {"host_band_gap_eV": 1.41, "stable_charges": [1, 0, -1], "transition_levels": [{"charges": "+1/0", "above_valence_band_eV": 1.16, "below_conduction_band_eV": 0.26}, {"charges": "0/-1", "above_valence_band_eV": 1.17, "below_conduction_band_eV": 0.24}], "capture_of_a_carrier": {"check_of_the_relaxation_energy": {"method": "r²SCAN+rVV10 in VASP, on its own structures, corrected for each cell's size", "in_the_first_supercell_at_one_k_point_eV": 0.22, "in_114_atoms_with_four_k_points_eV": 0.22}, "charge_before": 0, "captures": "hole", "zero_phonon_line_eV": 1.16, "relaxation_energy_eV": 0.27, "mean_phonon_energy_meV": null, "huang_rhys_factor": null, "classical_barrier_to_nonradiative_capture_eV": null, "emission_peak_if_radiative_eV": 0.88, "emission_width_at_300_K_eV": null}}}, "DD-RSH-CAM": {"method": {"name": "DD-RSH-CAM supercell at one k-point, with the atoms relaxed from where r²SCAN+rVV10 left them after a search in PBEsol, and corrected for its size, with r²SCAN+rVV10's changes of energy in a larger supercell of 114 atoms at four k-points", "program": "Our DFT code, after the semilocal runs in VASP 6.6.1, with our own scripts for the search, the relaxations and the size correction", "known_error": "As it's run here, against 9 measured levels of interstitials (all in Si or Ge), this method was 0.23 eV off on average, or 20% of the gap (54% at worst), and mostly too high, where guessing mid-gap is 26% off. Any that it didn't find in the gap (2) count as at its edge. That missed our pass mark, since it lacked over a fifth of the levels. It gave no value for 1 more. As it's run here, against 31 measured levels of 4d and 5d metals on a site (21 in Si or Ge), this method was 0.17 eV off on average, or 13% of the gap (32% at worst), and mostly too high, where guessing mid-gap is 25% off. Any that it didn't find in the gap (6) count as at its edge. That passed our mark. It gave no value for 2 more. The tests of the method as it's run here weren't blind: the calculation, and our rules for which values count, were refined after results on those cases had been seen, though nothing was fitted to them."}, "values": {"host_band_gap_eV": 1.38, "stable_charges": [1, 0, -1], "transition_levels": [{"charges": "+1/0", "above_valence_band_eV": 1.02, "below_conduction_band_eV": 0.36}, {"charges": "0/-1", "above_valence_band_eV": 1.16, "below_conduction_band_eV": 0.22}], "capture_of_a_carrier": {"check_of_the_relaxation_energy": {"method": "r²SCAN+rVV10 in VASP, on its own structures, corrected for each cell's size", "in_the_first_supercell_at_one_k_point_eV": 0.22, "in_114_atoms_with_four_k_points_eV": 0.22}, "charge_before": 0, "captures": "hole", "zero_phonon_line_eV": 1.02, "relaxation_energy_eV": 0.15, "mean_phonon_energy_meV": null, "huang_rhys_factor": null, "classical_barrier_to_nonradiative_capture_eV": null, "emission_peak_if_radiative_eV": 0.87, "emission_width_at_300_K_eV": null}}}}, "agreement": "The functionals r²SCAN+rVV10, HSE06 and DD-RSH-CAM agree that this defect can turn positive (a donor level), but not on whether it can also turn negative (an acceptor level): in r²SCAN+rVV10 it is stable at a charge of +1 and 0; in HSE06 and DD-RSH-CAM at +1, 0 and −1. A level counts here however deep it is, and needn't dope the crystal. In r²SCAN+rVV10 a state at a disputed charge isn't counted, so that difference may not be real. Further charges may be stable in r²SCAN+rVV10. Of the levels that can be compared, (+1/0) differs most: r²SCAN+rVV10, HSE06 and DD-RSH-CAM put it 73%, 82% and 74% of the way up their gaps, and differ by 9% of the gap. These results aren't independent: the hybrids start from r²SCAN+rVV10's structures and spins, or from each other's, and try no other charge, and r²SCAN+rVV10 takes HSE06's band edges.", "formation_energy_from_the_elements_in_mid_gap": {"about": "The guest comes from its element at 0 K, and any atom that it replaces returns to its own, so no compound limits their chemical potentials. The Fermi level is in the middle of HSE06's gap, and each method has its own lowest charge there. The elements have r²SCAN's structures and magnetic orders in each method, but for weak moments and moves worth under 0.05 eV, and any change that r²SCAN found in a larger supercell is added in each. Unless it's noted otherwise, the r²SCAN and rev-vdW-DF2 values are VASP's, shifted by our DFT code's difference from it on single points in r²SCAN. The HSE06 value comes from the same code and supercells as its levels, with no dispersion forces. The rev-vdW-DF2 value comes from single points in VASP on r²SCAN's structures and spins, at each charge within 0.5 eV of the lowest in r²SCAN. HSE06's and rev-vdW-DF2's formation energies haven't been checked against measurements.", "r²SCAN+rVV10": {"program": "VASP, shifted towards our DFT code", "charge": 1, "energy_eV": 2.58}, "HSE06": {"program": "our DFT code", "charge": 1, "energy_eV": 2.55, "by_charge_with_fermi_level_at_valence_band_top_eV": {"+1": 1.84, "0": 3.0, "−1": 4.17}}, "rev-vdW-DF2": {"program": "VASP, shifted towards our DFT code", "charge": 1, "energy_eV": 2.6}, "agreement": {"on_the_sign": "they agree", "spread_eV": 0.05, "spread_as_percent_of_the_mean_size": 2}}, "explaining_quantities": {"about": "These are for the first supercell, and the charges that came out stable, except those whose energy is only an estimate. Each functional relaxes from the last one's structure, and stops once it's predicted to gain under 8 meV more (16 in r²SCAN, after its first step), so distances may be a few hundredths of an Å off its own minimum, or still the last one's. One k-point can split bonds that should be equal, by as much as 6% for a soft centre in a narrow gap, and so a splitting of that size doesn't show a real distortion. A guest's move off its site may be false too. Orbitals are Kohn–Sham ones at the supercell's one k-point, which misses the band edges, and count from that functional's own valence-band top with no correction for the cell's charge, so they aren't transition levels. The nearest atoms needn't all be bonded.", "host_band_edges_on_r²SCAN+rVV10's_structure_with_the_mean_potentials_aligned": {"r²SCAN+rVV10": {"valence_band_top_eV": 0.0, "conduction_band_bottom_eV": 0.98}, "HSE06": {"valence_band_top_eV": -0.24, "conduction_band_bottom_eV": 1.15}}, "host_static_permittivity_in_r²SCAN_principal_values": [6.8, 16.4, 16.4], "r²SCAN+rVV10": {"moments_and_shares": "within VASP's atomic spheres", "by_charge": {"+1": {"nearest_atoms_Å": {"Se": [2.32, 2.5, 2.51, 2.52]}, "largest_move_of_a_host_atom_Å": 0.31, "the_cell's_moment_μB": 0, "highest_filled_orbital": {"eV": -0.18, "percent_on_the_guest": 1}, "lowest_empty_orbital": {"eV": 1.19, "percent_on_the_guest": 1}}, "0": {"nearest_atoms_Å": {"Se": [2.63, 2.63, 2.64, 2.64, 2.64, 2.64]}, "largest_move_of_a_host_atom_Å": 0.17, "the_cell's_moment_μB": 1, "moment_on_the_guest_μB": 0.1, "highest_filled_orbital": {"eV": 0.67, "percent_on_the_guest": 13}, "lowest_empty_orbital": {"eV": 0.82, "percent_on_the_guest": 12}}, "-1": {"is_settled": false, "nearest_atoms_Å": {"Se": [2.63, 2.63, 2.64, 2.64, 2.64, 2.65]}, "largest_move_of_a_host_atom_Å": 0.18, "the_cell's_moment_μB": 0, "highest_filled_orbital": {"eV": 0.74, "percent_on_the_guest": 12}, "lowest_empty_orbital": {"eV": 1.2, "percent_on_the_guest": 0}}}}, "HSE06": {"moments_and_shares": "Hirshfeld's and Voronoi's, in our DFT code", "by_charge": {"+1": {"nearest_atoms_Å": {"Se": [2.33, 2.51, 2.52, 2.53]}, "largest_move_of_a_host_atom_Å": 0.29, "the_cell's_moment_μB": 0, "highest_filled_orbital": {"eV": -0.2, "percent_on_the_guest": 1}, "lowest_empty_orbital": {"eV": 1.64, "percent_on_the_guest": 2}}, "0": {"nearest_atoms_Å": {"Se": [2.64, 2.64, 2.65, 2.65, 2.65, 2.65]}, "largest_move_of_a_host_atom_Å": 0.17, "the_cell's_moment_μB": 1, "moment_on_the_guest_μB": 0.13, "highest_filled_orbital": {"eV": 0.84, "percent_on_the_guest": 14}, "lowest_empty_orbital": {"eV": 1.27, "percent_on_the_guest": 13}}, "-1": {"nearest_atoms_Å": {"Se": [2.64, 2.64, 2.65, 2.65, 2.65, 2.66]}, "largest_move_of_a_host_atom_Å": 0.18, "the_cell's_moment_μB": 0, "highest_filled_orbital": {"eV": 0.92, "percent_on_the_guest": 13}, "lowest_empty_orbital": {"eV": 1.65, "percent_on_the_guest": 1}}}}, "DD-RSH-CAM": {"moments_and_shares": "Hirshfeld's and Voronoi's, in our DFT code", "by_charge": {"+1": {"nearest_atoms_Å": {"Se": [2.34, 2.52, 2.53, 2.53]}, "largest_move_of_a_host_atom_Å": 0.31, "the_cell's_moment_μB": 0, "highest_filled_orbital": {"eV": -0.18, "percent_on_the_guest": 1}, "lowest_empty_orbital": {"eV": 1.62, "percent_on_the_guest": 1}}, "0": {"no_atom_moved_in_this_functional": true, "nearest_atoms_Å": {"Se": [2.64, 2.65, 2.65, 2.65, 2.65, 2.66]}, "largest_move_of_a_host_atom_Å": 0.17, "the_cell's_moment_μB": 1, "moment_on_the_guest_μB": 0.12, "highest_filled_orbital": {"eV": 0.8, "percent_on_the_guest": 13}, "lowest_empty_orbital": {"eV": 1.28, "percent_on_the_guest": 12}}, "-1": {"no_atom_moved_in_this_functional": true, "nearest_atoms_Å": {"Se": [2.64, 2.64, 2.65, 2.66, 2.66, 2.66]}, "largest_move_of_a_host_atom_Å": 0.18, "the_cell's_moment_μB": 0, "highest_filled_orbital": {"eV": 0.88, "percent_on_the_guest": 13}, "lowest_empty_orbital": {"eV": 1.62, "percent_on_the_guest": 1}}}}}, "structure": {"host": {"relaxed_in": "r²SCAN+rVV10", "relaxed_by": "our DFT code", "cell": {"a": 3.305, "c": 13.093}, "sites": [["Mo", "2c", "1/3", "2/3", 0.25], ["Se", "4f", "1/3", "2/3", 0.6234]], "starting_structure": "a calculated one from the Materials Project"}, "defect_in_r²SCAN+rVV10": {"supercell_vectors_Å": [[9.916, 0.0, 0.0], [4.958, 8.588, 0.0], [0.0, 0.0, 13.093]], "the_16_nearest_atoms_from_the_guest_by_charge_Å": {"+1": [["Se", 0.01, 0.05, -2.32], ["Se", -1.82, -1.04, 1.37], ["Se", 1.84, -1.02, 1.37], ["Se", 0.02, 2.12, 1.36], ["Mo", 0.01, 0.01, 2.92], ["Se", -1.64, -2.8, -2.08], ["Se", 1.67, -2.8, -2.08], ["Se", -3.28, 0.04, -2.08], ["Se", 3.31, 0.04, -2.08], ["Se", -1.63, 2.92, -2.08], ["Se", 1.66, 2.91, -2.08], ["Se", 0.02, -3.8, 1.35], ["Se", -3.3, 1.93, 1.35], ["Se", 3.33, 1.93, 1.36], ["Mo", -1.69, -0.93, -3.79], ["Mo", 1.73, -0.93, -3.79]], "0": [["Se", 0.0, -1.94, 1.78], ["Se", 0.0, 1.94, -1.78], ["Se", -1.68, 0.98, 1.78], ["Se", -1.69, -0.98, -1.78], ["Se", 1.69, -0.98, -1.78], ["Se", 1.69, 0.98, 1.78], ["Mo", -1.66, 0.96, -3.41], ["Mo", 0.0, 1.92, 3.4], ["Mo", 1.66, -0.95, 3.4], ["Mo", 0.0, -1.92, -3.4], ["Mo", -1.66, -0.95, 3.41], ["Mo", 1.67, 0.96, -3.41], ["Se", -3.3, -1.9, 1.72], ["Se", -3.3, 1.9, -1.72], ["Se", 3.3, -1.9, 1.72], ["Se", 3.3, 1.9, -1.72]], "-1, not settled": [["Se", 0.0, -1.94, 1.77], ["Se", 0.01, 1.94, -1.77], ["Se", -1.69, 0.98, 1.78], ["Se", 1.7, -0.98, -1.78], ["Se", -1.7, -0.98, -1.77], ["Se", 1.71, 0.99, 1.77], ["Mo", -1.65, 0.95, -3.4], ["Mo", 1.66, -0.95, 3.4], ["Mo", 0.01, 1.91, 3.4], ["Mo", 0.0, -1.91, -3.4], ["Mo", -1.66, -0.95, 3.41], ["Mo", 1.67, 0.95, -3.41], ["Se", -3.29, 1.9, -1.72], ["Se", -3.3, -1.9, 1.72], ["Se", 3.3, -1.9, 1.72], ["Se", 0.0, -3.81, -1.72]]}}}, "notes": {"on all the methods": ["Charges from +3 to −1 were calculated, in a supercell of 54 atoms whose images lie 9.9 Å apart. There, at one mean-value k-point, away from Γ, VASP relaxed 92 defect structures with PBEsol, and then, with r²SCAN+rVV10, the best at each charge that the defect held. A relaxation stops, often at its first step in the second functional, once it is predicted to gain under 4 meV more in the first or 8 meV in the second (16 after its first step), and that gain is counted. One that runs out of steps may have up to 50 meV left. The size correction (after Kumagai and Oba) uses a static permittivity of 6.8 to 16.4 by axis. That correction takes the crystal as uniform, and served for the search's comparisons of sites, structures and spins in PBEsol and r²SCAN+rVV10, and for relaxation energies. For the formation energies and levels it was then replaced, in each functional and supercell, by a like correction for a Gaussian charge in a stack of dielectric slabs, one for each layer, with 0.6 Å of vacuum between them and the same overall permittivities. That includes a dipole across the nearest gap between layers, whose size was matched to the far atoms' potentials. None of the tests against measurements used the slabs. Of the structures in PBEsol, 72 began from random places, at charges of +1, 0 and −1. An earlier best structure at each such charge was also relaxed further in PBEsol, towards a tolerance of 0.2 meV. Where PBEsol left other forms near the best there, the lowest few were relaxed in r²SCAN+rVV10 too. Last, three in PBEsol began from the best structure of a nearby charge. That stage found no clearly lower state that is counted. Since the first supercell's size can decide between close structures, one more of them, at a charge of 0, was relaxed in r²SCAN+rVV10 in a larger one too. No clearly lower state came of that.", "Only its likeliest places and some random ones were calculated, so a lower one may have been missed.", "A guest that takes a host atom's site, and leaves that atom between the others, can count as this defect too, but the search often misses such forms. The values aren't compared with those of the two as separate defects, which may cost less.", "Only the nearest neighbours are listed, so longer bonds may be left out.", "Every value leaves out spin–orbit coupling, which in r²SCAN+rVV10 hardly changes the host's gap. It is strong in the 5d shell of Au, so any level or spin that involves that shell is less sure.", "The host was relaxed with its symmetry kept. On a coarser k-mesh that both codes took, VASP's gap with the supercell's PAW files differs from our DFT code's in HSE06 by −0.001 eV (−0.1%), and in DD-RSH-CAM by +0.014 eV (+1.0%).", "DD-RSH-CAM's share of exact exchange comes from the electronic permittivity in r²SCAN, and wasn't made self-consistent. Fitted to the screening in the random-phase approximation on r²SCAN's bands, its inverse range is 1.35 Å⁻¹.", "The search can still miss a lower structure. In 91 settled defects of a random sample, twelve further random starting structures at each charge that they held lowered the least energy at some Fermi level by over 0.1 eV in 11, in r²SCAN's first supercell. The median of those falls was 0.4 eV (17% of the gap), and the largest 1.9 eV. Counting unstable charges too, 27 of 424 states fell by over 0.1 eV. This record's search had one more round than was tested there, and how often that still misses a structure wasn't measured.", "To scale any error here, 0.1 eV is 7.2% of this crystal's gap in HSE06. The tests and other runs of ours that the methods' notes cite mostly used earlier builds of the programs."], "on r²SCAN+rVV10": ["Aligned by the mean electrostatic potential, HSE06's valence-band top lies 0.24 eV below r²SCAN+rVV10's, and its conduction-band bottom 0.18 eV above r²SCAN+rVV10's, whose gap is 0.98 eV with the supercell's settings. Unless it is said below, a deep level stays put while those edges move, so its depth changes by that edge's shift.", "With r²SCAN+rVV10, VASP also relaxed the states that are stable or nearly so in a larger supercell, of 114 atoms whose images lie 14.4 Å apart, and corrected them likewise. That changed their energies by +0.04 eV at +1, +0.02 eV at 0 and 0.00 eV at −1. In that cell they and the perfect crystal were last relaxed with four k-points in place of one, which by itself changed their energies by up to 0.03 eV. The results include those changes, while the structures and the relaxation that follows a capture are the first cell's. Any other charge takes the change of the nearest one that was repeated. Counting from the valence-band top, the first cell alone gave (+1/0) at 1.04 eV; (0/−1) at 1.12 eV. Not all of that is settled.", "At a charge of +1, it has 4 Se at 2.32 to 2.52 Å. At a charge of 0, with one unpaired electron and 71% of the atoms' spin on six Mo and one Au, it has 6 Se at 2.64 Å. At a charge of −1, it has 6 Se at 2.64 Å.", "At a charge of 0 the defect can capture a hole from the valence-band top, which frees 1.03 eV. The atoms then rearrange, by 26.6 amu^½ Å in mass-weighted distance, and give 0.22 eV to phonons, so the emission peaks at 0.81 eV. An atom moves by 1.5 Å or more, even to the nearest copy of the final structure. Any error in HSE06's gap passes into these energies. So this capture's relaxation probably includes a step from one well to another, which one pair of parabolas doesn't describe, and no phonon energy, Huang–Rhys factor, barrier or width is given. This isn't the light of a transition within Au's own d or f shells, which wasn't calculated. In our tests of an earlier version of this method in GaN, emission peaks were 0.15 to 0.9 eV too low, or 4 to 26% of its gap.", "Each layer's mean position in its plane was held, since in a supercell one defect can make whole layers slide, as it couldn't in a large crystal. Where Au has a partly filled d or f shell, its levels are less sure, since r²SCAN misplaces such a shell.", "The energy at a charge of −1 turns on whether one of its orbitals shifts with a band edge from r²SCAN to HSE06, so neither that nor its levels are settled. Whether a charge more negative than 0 is stable isn't known, since that turns on an energy that this method can't give.", "These numbers aren't settled, and are only for information. With the Fermi level at the valence-band top, the formation energy came out at 4.01 eV at a charge of −1. Counted from the valence-band top, the runs put the level (0/−1) at 1.10 eV.", "The chemical potentials rest on energies at 0 K in r²SCAN+rVV10, by our DFT code, of the elements, the host and any competing phases, each relaxed within its symmetry and searched for lower magnetic states in small cells. Those phases were picked from lists of known and predicted crystals by earlier calculations and learned potentials' estimates, so one may have been missed. Unmeasured cells that seem to be only the host with a little of the guest weren't counted."], "on HSE06": ["Our DFT code then relaxed the perfect cell and three of the defect's structures in HSE06, on the same lattice but without dispersion forces. The perfect cell's atoms moved by up to 0.02 Å, which gained 0.16 eV, and the defect's structures were given the same moves beforehand. The valence-band top and the gap of 1.41 eV are HSE06's by our DFT code for the crystal's own cell, whose atoms were relaxed likewise, but on a k-mesh and with its symmetry kept. That widened the gap by 0.02 eV.", "At each structure's end our DFT code searched for a lower electronic state, with the net spin free. The atoms were held in that search, so it can miss a state that is lower only once they have moved. For the states that count it found none more than 0.03 eV lower.", "With r²SCAN+rVV10, VASP also relaxed the states that are stable or nearly so in a larger supercell, of 114 atoms whose images lie 14.4 Å apart, and corrected them likewise. That changed their energies by +0.04 eV at +1, +0.02 eV at 0 and 0.00 eV at −1. In that cell they and the perfect crystal were last relaxed with four k-points in place of one, which by itself changed their energies by up to 0.03 eV. HSE06 wasn't run in that cell, and its energies at those charges are given the same changes. Any other charge takes the change of the nearest one that was repeated.", "As the Fermi level rises through the gap, the defect's charge goes from +1 to 0, then −1. (+1/0) lies 1.16 eV above the valence-band top and 0.26 eV below the conduction-band bottom. (0/−1) lies 1.17 eV above the valence-band top and 0.24 eV below the conduction-band bottom.", "Counting from the valence-band top, the study from r²SCAN+rVV10's energies, in HSE06's gap of 1.39 eV on r²SCAN's structure, has (+1/0) at 1.03 eV; (0/−1) at 1.10 eV. Not all of that study's levels are settled.", "At a charge of +1, it has 4 Se at 2.33 to 2.53 Å. At a charge of 0, with one unpaired electron and 60% of the atoms' spin on one Au and six Mo, it has 6 Se at 2.65 Å. At a charge of −1, it has 6 Se at 2.65 Å.", "The defect's own relaxation in HSE06 gained 0.01 eV at +1, 0.00 eV at 0 and 0.00 eV at −1.", "At a charge of 0 the defect can capture a hole from the valence-band top, which frees 1.16 eV. The atoms then rearrange, by 26.6 amu^½ Å in mass-weighted distance, and give 0.27 eV to phonons, so the emission peaks at 0.88 eV. An atom moves by 1.5 Å or more, even to the nearest copy of the final structure. Any error in HSE06's gap passes into these energies. So this capture's relaxation probably includes a step from one well to another, which one pair of parabolas doesn't describe, and no phonon energy, Huang–Rhys factor, barrier or width is given. This isn't the light of a transition within Au's own d or f shells, which wasn't calculated. This hybrid's light, as it's calculated here, wasn't checked against measurement.", "Each layer's mean position in its plane was held, since in a supercell one defect can make whole layers slide, as it couldn't in a large crystal. Where Au has a partly filled d or f shell, its levels are less sure, since its starting structures and spins come from semilocal functionals, and a hybrid too can misplace such a shell.", "The charge 0 is stable by only 0.01 eV, which is within this method's error, so it may not be stable at all."], "on DD-RSH-CAM": ["Our DFT code then relaxed the perfect cell and three of the defect's structures in DD-RSH-CAM, on the same lattice but without dispersion forces. The perfect cell's atoms moved by up to 0.02 Å, which gained 0.14 eV, and the defect's structures were given the same moves beforehand. The valence-band top and the gap of 1.38 eV are DD-RSH-CAM's by our DFT code for the crystal's own cell, whose atoms were relaxed likewise, but on a k-mesh and with its symmetry kept. That widened the gap by 0.02 eV. DD-RSH-CAM's share of exact exchange falls from 100% at short range to 8% at long range, which is the inverse of the crystal's electronic permittivity, and is half way between at 0.4 Å. Where a band edge is made of d levels whose shell isn't full, DD-RSH-CAM's gap can be far too wide: by 1 to 3 eV in the monoxides from MnO to NiO (Liu et al., 2020, J. Phys.: Condens. Matter 32, 015502). In our tests it is 0.7 eV too wide in TiO₂, whose shell is empty, and in LiCoO₂, whose cobalt has no moment, it is 6.5 eV where HSE06 gives 4.2.", "At each structure's end our DFT code searched for a lower electronic state, with the net spin free. The atoms were held in that search, so it can miss a state that is lower only once they have moved. For the states that count it found none more than 0.03 eV lower.", "With r²SCAN+rVV10, VASP also relaxed the states that are stable or nearly so in a larger supercell, of 114 atoms whose images lie 14.4 Å apart, and corrected them likewise. That changed their energies by +0.04 eV at +1, +0.02 eV at 0 and 0.00 eV at −1. In that cell they and the perfect crystal were last relaxed with four k-points in place of one, which by itself changed their energies by up to 0.03 eV. DD-RSH-CAM wasn't run in that cell, and its energies at those charges are given the same changes. Any other charge takes the change of the nearest one that was repeated.", "As the Fermi level rises through the gap, the defect's charge goes from +1 to 0, then −1. (+1/0) lies 1.02 eV above the valence-band top and 0.36 eV below the conduction-band bottom. (0/−1) lies 1.16 eV above the valence-band top and 0.22 eV below the conduction-band bottom.", "Counting from the valence-band top, the study from r²SCAN+rVV10's energies, in HSE06's gap of 1.4 eV, has (+1/0) at 1.03 eV; (0/−1) at 1.10 eV. That puts (+1/0) 0.37 eV and (0/−1) 0.30 eV below HSE06's conduction-band bottom. Not all of that study's levels are settled.", "At a charge of +1, it has 4 Se at 2.34 to 2.53 Å. At a charge of 0, with one unpaired electron and 58% of the atoms' spin on six Mo and one Au, it has 6 Se at 2.65 Å. At a charge of −1, it has 6 Se at 2.65 Å.", "The defect's own relaxation in DD-RSH-CAM gained 0.01 eV at +1, 0.00 eV at 0 and 0.00 eV at −1.", "At a charge of 0 the defect can capture a hole from the valence-band top, which frees 1.02 eV. The atoms then rearrange, by 26.6 amu^½ Å in mass-weighted distance, and give 0.15 eV to phonons, so the emission peaks at 0.87 eV. An atom moves by 1.5 Å or more, even to the nearest copy of the final structure. Any error in DD-RSH-CAM's gap passes into these energies. So this capture's relaxation probably includes a step from one well to another, which one pair of parabolas doesn't describe, and no phonon energy, Huang–Rhys factor, barrier or width is given. This isn't the light of a transition within Au's own d or f shells, which wasn't calculated. This hybrid's light, as it's calculated here, wasn't checked against measurement.", "Each layer's mean position in its plane was held, since in a supercell one defect can make whole layers slide, as it couldn't in a large crystal. Where Au has a partly filled d or f shell, its levels are less sure, since its starting structures and spins come from semilocal functionals, and a hybrid too can misplace such a shell.", "The charge 0 is stable by only 0.07 eV, which is within this method's error, so it may not be stable at all."]}, "run_times": ["HSE06 single point, with a search for lower states, in our DFT code (54 atoms): 570 s on 8 vCPUs (AMD EPYC).", "HSE06 relaxation, with a search for lower states, in our DFT code, 4 runs (54 to 55 atoms): 230 to 923 s each on 8 vCPUs (AMD EPYC).", "HSE06 band edges of the host in our DFT code, 2 runs (6 atoms): 6 to 7 s each on 16 vCPUs (AMD EPYC, Intel Xeon).", "HSE06 relaxation of the host's own cell in our DFT code (6 atoms): 10 s on 8 vCPUs (AMD EPYC).", "DD-RSH-CAM single point, with a search for lower states, in our DFT code, 2 runs (54 to 55 atoms): 656 to 1,022 s each on 8 vCPUs (Intel Xeon).", "DD-RSH-CAM relaxation, with a search for lower states, in our DFT code, 5 runs (54 to 55 atoms): 297 to 3,863 s each on 8 vCPUs (AMD EPYC, Intel Xeon).", "DD-RSH-CAM band edges of the host in our DFT code, 2 runs (6 atoms): 10 to 11 s each on 16 vCPUs (Intel Xeon).", "DD-RSH-CAM relaxation of the host's own cell in our DFT code (6 atoms): 13 s on 8 vCPUs (AMD EPYC).", "HSE06 single point, with a search for lower states, in our DFT code (55 atoms): 12 s on one H100.", "HSE06 relaxation, with a search for lower states, in our DFT code (55 atoms): 29 s on one H100.", "HSE06 single point of a reference in our DFT code (1 atoms): 9 s on 8 vCPUs (AMD EPYC).", "r²SCAN+rVV10 single point, with a search for lower states, in our DFT code, 4 runs (54 to 55 atoms): 124 to 1,022 s each on 8 vCPUs (AMD EPYC, Intel Xeon).", "r²SCAN+rVV10 single point of a reference in our DFT code (1 atoms): 4 s on 8 vCPUs (AMD EPYC).", "G₀W₀ of the host in our DFT code (6 atoms): 16 s on 16 vCPUs (AMD EPYC).", "G₀W₀ of a doped supercell in our DFT code (55 atoms): 236 s on 16 vCPUs (Intel Xeon)."]}